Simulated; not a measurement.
{"formula": "K4VP2S9", "space_group": "Pna2_1", "property": "magnetic ground state among collinear orders", "method": {"name": "r²SCAN+rVV10", "program": "dft", "known_error": "On insulators without a U in our tests, it told rightly whether a magnet has a net moment or is an antiferromagnet in 124 of 135, missed measured ordered moments by 0.4 μB on average, and gave an order to 9 of 22 that really have none. Its competing phases and elements may have used any of our builds. Put on one zero, their energies agreed within 0.13 meV per atom in nine of ten, but about one magnetic run in fifty ended in another state."}, "notes": ["The moments are spins alone, and a site's is that within a sphere whose radius is about 0.4 of its atom's shortest bond.", "A label such as S5 counts that element's sites, in the structure's order.", "This is the lowest state found from ten collinear starts.", "Without a U, the gap in r²SCAN+rVV10 of a compound with moments on an open d shell can be several times too narrow."], "caution": "Some of these results are doubtful; see the notes after them.", "values": {"magnetic_order": "ferromagnetic", "kind_of_order_is_decided_in_this_method": false, "net_moment_μB_per_formula_unit": 1.0, "magnetisation_T": 0.028, "site_moments_μB": {"V": 0.9, "S5": -0.08}}, "structure": {"cell": {"a": 19.195, "b": 6.734, "c": 12.745}, "sites": [["K", "4a", 0.0345, 0.2437, 0], ["K", "4a", 0.0678, 0.7502, 0.2003], ["K", "4a", 0.182, 0.7448, 0.6495], ["K", "4a", 0.2158, 0.2502, 0.8503], ["V", "4a", 0.125, 0.141, 0.425], ["P", "4a", 0.019, 0.7489, 0.825], ["P", "4a", 0.2308, 0.7481, 0.0252], ["S", "4a", 0.014, 0.2481, 0.4824], ["S", "4a", 0.0669, 0.4966, 0.7852], ["S", "4a", 0.0696, 0.996, 0.7827], ["S", "4a", 0.0814, 0.2484, 0.2614], ["S", "4a", 0.1248, 0.8272, 0.425], ["S", "4a", 0.1687, 0.2467, 0.5889], ["S", "4a", 0.1808, 0.4998, 0.0671], ["S", "4a", 0.1825, 0.9994, 0.0656], ["S", "4a", 0.2362, 0.2464, 0.3678]], "relaxed_in": "r²SCAN+rVV10", "starting_structure": "a measured one from the Crystallography Open Database"}, "ground_state": {"method": "r²SCAN+rVV10", "program": "dft", "energy_above_hull_meV_per_atom": 0}, "notes_on_the_results": {"notes": ["The lowest orders that were compared lie within 1 meV per magnetic atom of each other, so in this method the crystal would order only below about 10 K, if at all, unless other pairs of spins couple more strongly.", "The magnetic order is undecided, since the lowest states are too close to rank with confidence. One of them has opposed spins and no net moment, and the values are for another."]}}